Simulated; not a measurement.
{"formula": "Tb3Ir2Ge3", "space_group": "Cmcm", "property": "Bader charges", "method": {"name": "r²SCAN, with Bader's analysis of the density", "program": "our DFT code", "known_error": "In our tests on ten compounds of lanthanides with 4f in the core, our DFT code's charge on the lanthanide was 0.03 to 0.08 e higher than VASP's, and no other element's differed by more."}, "notes": ["Sites are numbered by element in the order of the structure's list, and are given only where an element's atoms differ by 0.05 e or more.", "A Bader charge is not an oxidation state: in a salt it's usually smaller, and in an alloy it also counts how the atoms share the space.", "Our own script averages the atoms' charges, and gives any maximum of the density on a bond between two like atoms of a non-metal or metalloid to those atoms.", "Electrons between the atoms, as in an electride, count as an atom's unless the density has a maximum there.", "The values leave out spin–orbit coupling.", "The remaining notes are on the crystal's structure and ground state.", "Tb is calculated as trivalent, with its 4f electrons held in the core, so their moment and levels are left out. Its PAW file is pslibrary's, regenerated with an added f projector that was set by agreement with VASP.", "The ground state's values with spin–orbit coupling are our DFT code's without it, plus the changes that VASP finds in r²SCAN, since our DFT code can't add it with our PAW files that hold 4f electrons in the core."], "values": {"mean_charges_e": {"Tb": 1.58, "Ir": -1.51, "Ge": -0.58}, "charges_of_unlike_sites_e": {"Ge1": -1.14, "Ge2": -0.3}, "mean_basin_volumes_Å3": {"Tb": 17.0, "Ir": 24.5, "Ge": 20.5}}, "structure": {"cell": {"a": 4.298, "b": 10.496, "c": 14.32}, "sites": [["Tb", "4c", 0, 0.1414, 0.25], ["Tb", "8f", 0, 0.4149, 0.1098], ["Ir", "8f", 0, 0.3001, 0.6022], ["Ge", "4c", 0, 0.8414, 0.25], ["Ge", "8f", 0, 0.1254, 0.0353]], "relaxed_in": "r²SCAN", "starting_structure": "a calculated one from the Materials Project"}, "ground_state": {"method": "r²SCAN", "program": "our DFT code", "energy_above_hull_meV_per_atom": 3, "magnetic_order_without_4f_moments": "none"}, "run_times": {"this_property": ["Our DFT code, r²SCAN single point with Bader charges (16 atoms, 288 k-points): 26 s on 16 vCPUs (AMD EPYC)."]}}